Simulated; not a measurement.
{"series": "The Au–Be system: Hall coefficients", "what_changes": "the structure, and the share of Be where the formulas differ", "about": "These values are gathered from the members' own records, and the series may have further members that aren't given here. A pair of members is compared in the methods that have both. The methods disagree on it if two put it in opposite orders, each by more than any stated margin, and it's otherwise too close to tell if one is within that margin. Signs are counted likewise. A percentage is null where the mean size is within the margin. Agreement between methods doesn't show that they're right.", "quantities": [{"quantity": "the mean weak-field Hall coefficient at 295 K, for equal mean free paths, in 1e-10 m³/C", "methods_and_checks": ["Plane-wave PAW DFT, on perfect crystals at zero pressure, some of which may really be disordered, or stable only at another pressure or temperature. The main method is r²SCAN. Every method takes the main one's 0 K lattice. The transport is semiclassical, and the scattering isn't calculated: all states are assumed to have equal paths. The mean is a third of the Hall tensor's trace, and is negative for electrons. Our Hall coefficients missed their lab check, which was fixed beforehand for equal paths. In 15 nonmagnetic compounds at room temperature, two of them silicides and none an aluminide, the main method's differed from the measured ones by a median 59%, with one sign wrong, and 5 of 14 elements' signs were wrong too. For equal times the compounds' differed by 57%, with no sign wrong. With the phonons' own scattering they differed by 39%, with no sign wrong, in the 14 that gave a value. Most of the measurements are of films or were read off figures, and three doubtful ones were left out. Other studies of three of our worst misses, which we looked for only afterwards, differ from those used by up to tenfold and lie nearer to ours, so these figures may overstate our errors up to twofold."], "members": [{"member": "Au2Be (I4/mmm)", "note": "The mean Hall coefficient's sign depends on the scattering: r²SCAN's for equal paths is the opposite of that for the phonons' own scattering in PBEsol, and so may be wrong. In r²SCAN its bands' parts of the mean Hall coefficient for equal paths nearly cancel, so unequal scattering could change even its sign.", "r²SCAN": -0.182, "PBEsol": -0.144, "LAK": -0.304, "HSE06": -0.118, "r²SCAN with spin–orbit coupling": -0.478}, {"member": "AuBe (P2_13)", "note": "The mean Hall coefficient's sign depends on the scattering: r²SCAN's for equal paths is the opposite of that for equal times, and so may be wrong.", "r²SCAN": 4.62, "PBEsol": 4.9, "LAK": 4.13, "HSE06": 5.01, "r²SCAN with spin–orbit coupling": 4.19}, {"member": "AuBe5 (F-43m)", "r²SCAN": -1.32, "PBEsol": -1.32, "LAK": -1.43, "HSE06": -1.43, "r²SCAN with spin–orbit coupling": -1.31}], "agreement": {"margin": 0.05, "all methods": {"on_each_member's_sign": {"agree": 3, "disagree": 0}, "on_each_pair's_order": {"agree": 3, "disagree": 0}}, "PBEsol against r²SCAN": {"on_each_member's_sign": {"agree": 3, "disagree": 0}, "on_each_pair's_order": {"agree": 3, "disagree": 0}, "mean_difference": 0.106, "mean_absolute_difference_as_percent_of_the_mean_size": 5.2, "mean_absolute_difference_in_changes_between_members_as_percent_of_their_mean_size": 4.7}, "LAK against r²SCAN": {"on_each_member's_sign": {"agree": 3, "disagree": 0}, "on_each_pair's_order": {"agree": 3, "disagree": 0}, "mean_difference": -0.241, "mean_absolute_difference_as_percent_of_the_mean_size": 11.8, "mean_absolute_difference_in_changes_between_members_as_percent_of_their_mean_size": 6.4}, "HSE06 against r²SCAN": {"on_each_member's_sign": {"agree": 3, "disagree": 0}, "on_each_pair's_order": {"agree": 3, "disagree": 0}, "mean_difference": 0.115, "mean_absolute_difference_as_percent_of_the_mean_size": 9.2, "mean_absolute_difference_in_changes_between_members_as_percent_of_their_mean_size": 8.4}, "r²SCAN with spin–orbit coupling against r²SCAN": {"on_each_member's_sign": {"agree": 3, "disagree": 0}, "on_each_pair's_order": {"agree": 3, "disagree": 0}, "mean_difference": -0.239, "mean_absolute_difference_as_percent_of_the_mean_size": 12.0, "mean_absolute_difference_in_changes_between_members_as_percent_of_their_mean_size": 7.4}}}, {"quantity": "the mean weak-field Hall coefficient at 295 K, for equal relaxation times, in 1e-10 m³/C", "methods_and_checks": ["Plane-wave PAW DFT, on perfect crystals at zero pressure, some of which may really be disordered, or stable only at another pressure or temperature. The main method is r²SCAN. Every method takes the main one's 0 K lattice. The transport is semiclassical, and the scattering isn't calculated: all states are assumed to have equal times. The mean is a third of the Hall tensor's trace, and is negative for electrons. Our Hall coefficients missed their lab check, which was fixed beforehand for equal paths. In 15 nonmagnetic compounds at room temperature, two of them silicides and none an aluminide, the main method's differed from the measured ones by a median 59%, with one sign wrong, and 5 of 14 elements' signs were wrong too. For equal times the compounds' differed by 57%, with no sign wrong. With the phonons' own scattering they differed by 39%, with no sign wrong, in the 14 that gave a value. Most of the measurements are of films or were read off figures, and three doubtful ones were left out. Other studies of three of our worst misses, which we looked for only afterwards, differ from those used by up to tenfold and lie nearer to ours, so these figures may overstate our errors up to twofold."], "members": [{"member": "Au2Be (I4/mmm)", "note": "The mean Hall coefficient's sign depends on the scattering: r²SCAN's for equal paths is the opposite of that for the phonons' own scattering in PBEsol, and so may be wrong. In r²SCAN its bands' parts of the mean Hall coefficient for equal paths nearly cancel, so unequal scattering could change even its sign.", "r²SCAN": -0.338, "PBEsol": -0.308, "LAK": -0.37, "HSE06": -0.246, "r²SCAN with spin–orbit coupling": -0.386}, {"member": "AuBe (P2_13)", "note": "The mean Hall coefficient's sign depends on the scattering: r²SCAN's for equal paths is the opposite of that for equal times, and so may be wrong.", "r²SCAN": -0.071, "PBEsol": 0.051, "LAK": -0.208, "HSE06": -0.212, "r²SCAN with spin–orbit coupling": -0.785}, {"member": "AuBe5 (F-43m)", "r²SCAN": -1.15, "PBEsol": -1.12, "LAK": -1.2, "HSE06": -1.19, "r²SCAN with spin–orbit coupling": -1.08}], "agreement": {"margin": 0.05, "all methods": {"on_each_member's_sign": {"agree": 2, "disagree": 1}, "on_each_pair's_order": {"agree": 2, "disagree": 1}}, "PBEsol against r²SCAN": {"on_each_member's_sign": {"agree": 2, "disagree": 1}, "on_each_pair's_order": {"agree": 3, "disagree": 0}, "mean_difference": 0.0607, "mean_absolute_difference_as_percent_of_the_mean_size": 11.7, "mean_absolute_difference_in_changes_between_members_as_percent_of_their_mean_size": 8.5}, "LAK against r²SCAN": {"on_each_member's_sign": {"agree": 3, "disagree": 0}, "on_each_pair's_order": {"agree": 3, "disagree": 0}, "mean_difference": -0.073, "mean_absolute_difference_as_percent_of_the_mean_size": 14.0, "mean_absolute_difference_in_changes_between_members_as_percent_of_their_mean_size": 9.7}, "HSE06 against r²SCAN": {"on_each_member's_sign": {"agree": 3, "disagree": 0}, "on_each_pair's_order": {"agree": 2, "disagree": 0, "too_close_to_tell": 1}, "mean_difference": -0.0297, "mean_absolute_difference_as_percent_of_the_mean_size": 17.5, "mean_absolute_difference_in_changes_between_members_as_percent_of_their_mean_size": 21.6}, "r²SCAN with spin–orbit coupling against r²SCAN": {"on_each_member's_sign": {"agree": 3, "disagree": 0}, "on_each_pair's_order": {"agree": 2, "disagree": 1}, "mean_difference": -0.231, "mean_absolute_difference_as_percent_of_the_mean_size": 53.4, "mean_absolute_difference_in_changes_between_members_as_percent_of_their_mean_size": 72.7}}}, {"quantity": "the transverse magnetoresistance at 295 K, in 10 T and for a path of 10 nm, in %", "methods_and_checks": ["Plane-wave PAW DFT, on perfect crystals at zero pressure, some of which may really be disordered, or stable only at another pressure or temperature. The main method is r²SCAN. Every method takes the main one's 0 K lattice. The transport is semiclassical, and the scattering isn't calculated: all states are assumed to have equal paths. It's a mean over three axes at right angles, and has no lab check."], "members": [{"member": "Au2Be (I4/mmm)", "r²SCAN": 1.3, "PBEsol": 1.3, "LAK": 1.4, "HSE06": 1.3, "r²SCAN with spin–orbit coupling": 1.1}, {"member": "AuBe (P2_13)", "r²SCAN": 1.9, "PBEsol": 1.9, "LAK": 1.8, "HSE06": 1.9, "r²SCAN with spin–orbit coupling": 2.1}, {"member": "AuBe5 (F-43m)", "r²SCAN": 0.3, "PBEsol": 0.29, "LAK": 0.3, "HSE06": 0.3, "r²SCAN with spin–orbit coupling": 0.27}], "agreement": {"margin": 0.01, "all methods": {"on_each_member's_sign": {"agree": 3, "disagree": 0}, "on_each_pair's_order": {"agree": 3, "disagree": 0}}, "PBEsol against r²SCAN": {"on_each_member's_sign": {"agree": 3, "disagree": 0}, "on_each_pair's_order": {"agree": 3, "disagree": 0}, "mean_difference": -0.00333, "mean_absolute_difference_as_percent_of_the_mean_size": 0.3, "mean_absolute_difference_in_changes_between_members_as_percent_of_their_mean_size": 0.6}, "LAK against r²SCAN": {"on_each_member's_sign": {"agree": 3, "disagree": 0}, "on_each_pair's_order": {"agree": 3, "disagree": 0}, "mean_difference": 0.0, "mean_absolute_difference_as_percent_of_the_mean_size": 5.7, "mean_absolute_difference_in_changes_between_members_as_percent_of_their_mean_size": 12.5}, "HSE06 against r²SCAN": {"on_each_member's_sign": {"agree": 3, "disagree": 0}, "on_each_pair's_order": {"agree": 3, "disagree": 0}, "mean_difference": 0.0, "mean_absolute_difference_as_percent_of_the_mean_size": 0.0, "mean_absolute_difference_in_changes_between_members_as_percent_of_their_mean_size": 0.0}, "r²SCAN with spin–orbit coupling against r²SCAN": {"on_each_member's_sign": {"agree": 3, "disagree": 0}, "on_each_pair's_order": {"agree": 3, "disagree": 0}, "mean_difference": -0.01, "mean_absolute_difference_as_percent_of_the_mean_size": 12.3, "mean_absolute_difference_in_changes_between_members_as_percent_of_their_mean_size": 25.0}}}]}